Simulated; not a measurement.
{"material": "amorphous Tb₀.₆Si₀.₄O₁.₇ on GaN", "family": "amorphous insulators on GaN and silicon carbide", "design": {"channel": "GaN", "host": "Tb", "guest": "Si", "share": 0.4, "nitrogen": 0}, "what": "one periodic stack of amorphous Tb₀.₆Si₀.₄O₁.₇ and GaN(0001), with two interfaces", "formula": "Ga120Tb24H18N120O77Si16", "method": "Quenched from the melt with the learned potential PET-MAD, and partly relaxed in r²SCAN (our DFT code) with the channel's inner planes held. The barriers use this stack's line-up, HSE06 edges for the channel, and dielectric-dependent PBE0 edges for the vibrating glass. The channel is two mirrored halves, whose backs are capped with hydrogen and face each other across a gap.", "check_against_measurements": {"summary": "Barriers for holes were compared with 18 photoemission values from three groups, mostly of simple oxides on GaN. A change of insulator within one group's values was 0.63 eV off, against 1.03 eV for predicting no change, but among the metal oxides alone it was hardly better than predicting no change. Barriers for electrons failed the same check (1.6 eV off, no better than no change), and oxynitrides, the interface's own dipole and the other properties are unchecked.", "properties": {"barrier for holes": {"bar": "missed, with an error in a change of 0.63 eV, where 0.5 was allowed and predicting no change gives 1.03", "least_change_taken_as_resolved": "0.65 eV"}}, "failed": {"barrier for electrons": "an error in a change of 1.63 eV, against a bar of 0.50 and 1.60 for predicting no change"}}, "known_limit": "Against 12 measured cases on GaN and SiC, ten of this method's conduction edges were within about 0.8 eV, as often high as low. MgO's was about 3 eV too low, and that of an oxide of Al and Ti 1.5 eV too high. So a change in the barrier for electrons between insulators was no better than predicting none. Where our DFT code holds a lanthanide's 4f shell in the core, it uses pslibrary's PAW files with an added f projector. That projector was set by agreement with VASP, so a repeat in VASP isn't wholly independent.", "caveats": ["The learned potential treated Tb as Y. DFT has Tb with its 4f shell in the core, so the edges leave out any 4f levels.", "By our own rule, a cell is partly crystallised if its cations' strongest Bragg peak is over half a perfect crystal's. Glassy ones have 0.15 to 0.4 of it, and some lie between.", "The hybrid's gaps of these glasses can miss those of real films by about 2 eV either way. Silica's is 9.9 eV against a measured 8.9 (Afanas'ev and Stesmans, 2000), and MgO's barriers on GaN are 2.3 eV for holes and 0.1 for electrons, against a measured 1.2 and 2.8 (Supardan and colleagues, 2019)."], "quench_ps": 13.8, "partly_crystallised": false, "strongest_bragg_peak_of_the_cations": 0.322, "barriers_ev": {"electrons": 2.1, "holes": 1.361}, "r2scan_gap_at_one_k_point_ev": 2.257, "largest_force_left_ev_angstrom": 0.056, "structure_from_learned_potential": {"lattice_angstrom": [[9.567, 5.524, 0.0], [-9.567, 5.524, 0.0], [0.0, 0.0, 45.716]], "sites_fractional": [["Ga", 0.9979, 0.5053, 0.6114], ["Ga", 0.1659, 0.8348, 0.6134], ["Ga", 0.9986, 0.0035, 0.6152], ["Ga", 0.1645, 0.3383, 0.616], ["Ga", 0.331, 0.6684, 0.6157], ["Ga", 0.3309, 0.1673, 0.6132], ["Ga", 0.494, 0.5003, 0.6149], ["Ga", 0.6667, 0.8361, 0.6135], ["Ga", 0.4946, 0.0025, 0.6161], ["Ga", 0.666, 0.3343, 0.6121], ["Ga", 0.8293, 0.6674, 0.6103], ["Ga", 0.8295, 0.165, 0.6103], ["N", 0.1654, 0.6696, 0.5991], ["N", 0.3327, 0.0023, 0.5991], ["N", 0.1645, 0.1702, 0.6009], ["N", 0.33, 0.5017, 0.5998], ["N", 0.4997, 0.8382, 0.6016], ["N", 0.4986, 0.3347, 0.6003], ["N", 0.6608, 0.6674, 0.5996], ["N", 0.8329, 0.9989, 0.5983], ["N", 0.6607, 0.1652, 0.5995], ["N", 0.8301, 0.5003, 0.5976], ["N", 0.9983, 0.8367, 0.6003], ["N", 0.9973, 0.3356, 0.6002], ["Ga", 0.1674, 0.6676, 0.5568], ["Ga", 0.3339, 0.0004, 0.5569], ["Ga", 0.1661, 0.1673, 0.5577], ["Ga", 0.3328, 0.5003, 0.5576], ["Ga", 0.4996, 0.8341, 0.558], ["Ga", 0.4996, 0.3338, 0.5572], ["Ga", 0.6648, 0.6665, 0.5568], ["Ga", 0.8335, 0.9989, 0.5564], ["Ga", 0.6647, 0.1657, 0.5568], ["Ga", 0.8331, 0.4996, 0.5557], ["Ga", 0.0007, 0.8348, 0.5571], ["Ga", 0.0009, 0.334, 0.557], ["N", 0.0, 0.5, 0.5429], ["N", 0.1667, 0.8333, 0.5429], ["N", 0.0, 0.0, 0.5429], ["N", 0.1667, 0.3333, 0.5429], ["N", 0.3333, 0.6667, 0.5429], ["N", 0.3333, 0.1667, 0.5429], ["N", 0.5, 0.5, 0.5429], ["N", 0.6667, 0.8333, 0.5429], ["N", 0.5, 0.0, 0.5429], ["N", 0.6667, 0.3333, 0.5429], ["N", 0.8333, 0.6667, 0.5429], ["N", 0.8333, 0.1667, 0.5429], ["Ga", 0.0, 0.5, 0.5001], ["Ga", 0.1667, 0.8333, 0.5001], ["Ga", 0.0, 0.0, 0.5001], ["Ga", 0.1667, 0.3333, 0.5001], ["Ga", 0.3333, 0.6667, 0.5001], ["Ga", 0.3333, 0.1667, 0.5001], ["Ga", 0.5, 0.5, 0.5001], ["Ga", 0.6667, 0.8333, 0.5001], ["Ga", 0.5, 0.0, 0.5001], ["Ga", 0.6667, 0.3333, 0.5001], ["Ga", 0.8333, 0.6667, 0.5001], ["Ga", 0.8333, 0.1667, 0.5001], ["N", 0.1667, 0.6667, 0.4861], ["N", 0.3333, 1.0, 0.4861], ["N", 0.1667, 0.1667, 0.4861], ["N", 0.3333, 0.5, 0.4861], ["N", 0.5, 0.8333, 0.4861], ["N", 0.5, 0.3333, 0.4861], ["N", 0.6667, 0.6667, 0.4861], ["N", 0.8333, 1.0, 0.4861], ["N", 0.6667, 0.1667, 0.4861], ["N", 0.8333, 0.5, 0.4861], ["N", 0.0, 0.8333, 0.4861], ["N", 1.0, 0.3333, 0.4861], ["Ga", 0.1667, 0.6667, 0.4433], ["Ga", 0.3333, 1.0, 0.4433], ["Ga", 0.1667, 0.1667, 0.4433], ["Ga", 0.3333, 0.5, 0.4433], ["Ga", 0.5, 0.8333, 0.4433], ["Ga", 0.5, 0.3333, 0.4433], ["Ga", 0.6667, 0.6667, 0.4433], ["Ga", 0.8333, 1.0, 0.4433], ["Ga", 0.6667, 0.1667, 0.4433], ["Ga", 0.8333, 0.5, 0.4433], ["Ga", 0.0, 0.8333, 0.4433], ["Ga", 1.0, 0.3333, 0.4433], ["N", 0.0, 0.5, 0.4293], ["N", 0.1667, 0.8333, 0.4293], ["N", 0.0, 0.0, 0.4293], ["N", 0.1667, 0.3333, 0.4293], ["N", 0.3333, 0.6667, 0.4293], ["N", 0.3333, 0.1667, 0.4293], ["N", 0.5, 0.5, 0.4293], ["N", 0.6667, 0.8333, 0.4293], ["N", 0.5, 0.0, 0.4293], ["N", 0.6667, 0.3333, 0.4293], ["N", 0.8333, 0.6667, 0.4293], ["N", 0.8333, 0.1667, 0.4293], ["Ga", 0.0, 0.5, 0.3865], ["Ga", 0.1667, 0.8333, 0.3865], ["Ga", 0.0, 0.0, 0.3865], ["Ga", 0.1667, 0.3333, 0.3865], ["Ga", 0.3333, 0.6667, 0.3865], ["Ga", 0.3333, 0.1667, 0.3865], ["Ga", 0.5, 0.5, 0.3865], ["Ga", 0.6667, 0.8333, 0.3865], ["Ga", 0.5, 0.0, 0.3865], ["Ga", 0.6667, 0.3333, 0.3865], ["Ga", 0.8333, 0.6667, 0.3865], ["Ga", 0.8333, 0.1667, 0.3865], ["N", 0.1667, 0.6667, 0.3725], ["N", 0.3333, 1.0, 0.3725], ["N", 0.1667, 0.1667, 0.3725], ["N", 0.3333, 0.5, 0.3725], ["N", 0.5, 0.8333, 0.3725], ["N", 0.5, 0.3333, 0.3725], ["N", 0.6667, 0.6667, 0.3725], ["N", 0.8333, 1.0, 0.3725], ["N", 0.6667, 0.1667, 0.3725], ["N", 0.8333, 0.5, 0.3725], ["N", 0.0, 0.8333, 0.3725], ["N", 1.0, 0.3333, 0.3725], ["H", 0.3333, 1.0, 0.3502], ["H", 0.1667, 0.1667, 0.3502], ["H", 0.3333, 0.5, 0.3502], ["H", 0.5, 0.8333, 0.3502], ["H", 0.6667, 0.6667, 0.3502], ["H", 0.6667, 0.1667, 0.3502], ["H", 0.8333, 0.5, 0.3502], ["H", 0.0, 0.8333, 0.3502], ["H", 1.0, 0.3333, 0.3502], ["Ga", 0.998, 0.4968, 0.0001], ["Ga", 0.1695, 0.8321, 0.9988], ["Ga", 0.0012, 0.9975, 0.998], ["Ga", 0.1665, 0.3345, 0.999], ["Ga", 0.3303, 0.6632, 0.0019], ["Ga", 0.3357, 0.1624, 0.9996], ["Ga", 0.4957, 0.4931, 0.9986], ["Ga", 0.6648, 0.8347, 0.9993], ["Ga", 0.499, 0.9986, 0.0042], ["Ga", 0.6648, 0.3296, 0.0049], ["Ga", 0.8323, 0.6598, 0.9999], ["Ga", 0.8306, 0.1657, 0.9989], ["N", 0.1621, 0.6638, 0.0142], ["N", 0.3295, 0.996, 0.0154], ["N", 0.1674, 0.1664, 0.0121], ["N", 0.3339, 0.4984, 0.014], ["N", 0.4989, 0.8288, 0.0154], ["N", 0.4965, 0.3309, 0.0149], ["N", 0.6646, 0.663, 0.0117], ["N", 0.8357, 0.9994, 0.0132], ["N", 0.6654, 0.1638, 0.0161], ["N", 0.8346, 0.4988, 0.0155], ["N", 0.9999, 0.8286, 0.0125], ["N", 0.9998, 0.3318, 0.0133], ["Ga", 0.1657, 0.6667, 0.0568], ["Ga", 0.3321, 0.9995, 0.0574], ["Ga", 0.1666, 0.1666, 0.0558], ["Ga", 0.3336, 0.4995, 0.0567], ["Ga", 0.5003, 0.8323, 0.0575], ["Ga", 0.4986, 0.3331, 0.0572], ["Ga", 0.6661, 0.6661, 0.0559], ["Ga", 0.8341, 0.0002, 0.056], ["Ga", 0.6673, 0.1661, 0.058], ["Ga", 0.8347, 0.5009, 0.0576], ["Ga", 0.0005, 0.833, 0.056], ["Ga", 0.0, 0.333, 0.0563], ["N", 0.0, 0.5, 0.0708], ["N", 0.1667, 0.8333, 0.0708], ["N", 0.0, 0.0, 0.0708], ["N", 0.1667, 0.3333, 0.0708], ["N", 0.3333, 0.6667, 0.0708], ["N", 0.3333, 0.1667, 0.0708], ["N", 0.5, 0.5, 0.0708], ["N", 0.6667, 0.8333, 0.0708], ["N", 0.5, 0.0, 0.0708], ["N", 0.6667, 0.3333, 0.0708], ["N", 0.8333, 0.6667, 0.0708], ["N", 0.8333, 0.1667, 0.0708], ["Ga", 0.0, 0.5, 0.1136], ["Ga", 0.1667, 0.8333, 0.1136], ["Ga", 0.0, 0.0, 0.1136], ["Ga", 0.1667, 0.3333, 0.1136], ["Ga", 0.3333, 0.6667, 0.1136], ["Ga", 0.3333, 0.1667, 0.1136], ["Ga", 0.5, 0.5, 0.1136], ["Ga", 0.6667, 0.8333, 0.1136], ["Ga", 0.5, 0.0, 0.1136], ["Ga", 0.6667, 0.3333, 0.1136], ["Ga", 0.8333, 0.6667, 0.1136], ["Ga", 0.8333, 0.1667, 0.1136], ["N", 0.1667, 0.6667, 0.1276], ["N", 0.3333, 1.0, 0.1276], ["N", 0.1667, 0.1667, 0.1276], ["N", 0.3333, 0.5, 0.1276], ["N", 0.5, 0.8333, 0.1276], ["N", 0.5, 0.3333, 0.1276], ["N", 0.6667, 0.6667, 0.1276], ["N", 0.8333, 1.0, 0.1276], ["N", 0.6667, 0.1667, 0.1276], ["N", 0.8333, 0.5, 0.1276], ["N", 0.0, 0.8333, 0.1276], ["N", 1.0, 0.3333, 0.1276], ["Ga", 0.1667, 0.6667, 0.1704], ["Ga", 0.3333, 1.0, 0.1704], ["Ga", 0.1667, 0.1667, 0.1704], ["Ga", 0.3333, 0.5, 0.1704], ["Ga", 0.5, 0.8333, 0.1704], ["Ga", 0.5, 0.3333, 0.1704], ["Ga", 0.6667, 0.6667, 0.1704], ["Ga", 0.8333, 1.0, 0.1704], ["Ga", 0.6667, 0.1667, 0.1704], ["Ga", 0.8333, 0.5, 0.1704], ["Ga", 0.0, 0.8333, 0.1704], ["Ga", 1.0, 0.3333, 0.1704], ["N", 0.0, 0.5, 0.1844], ["N", 0.1667, 0.8333, 0.1844], ["N", 0.0, 0.0, 0.1844], ["N", 0.1667, 0.3333, 0.1844], ["N", 0.3333, 0.6667, 0.1844], ["N", 0.3333, 0.1667, 0.1844], ["N", 0.5, 0.5, 0.1844], ["N", 0.6667, 0.8333, 0.1844], ["N", 0.5, 0.0, 0.1844], ["N", 0.6667, 0.3333, 0.1844], ["N", 0.8333, 0.6667, 0.1844], ["N", 0.8333, 0.1667, 0.1844], ["Ga", 0.0, 0.5, 0.2272], ["Ga", 0.1667, 0.8333, 0.2272], ["Ga", 0.0, 0.0, 0.2272], ["Ga", 0.1667, 0.3333, 0.2272], ["Ga", 0.3333, 0.6667, 0.2272], ["Ga", 0.3333, 0.1667, 0.2272], ["Ga", 0.5, 0.5, 0.2272], ["Ga", 0.6667, 0.8333, 0.2272], ["Ga", 0.5, 0.0, 0.2272], ["Ga", 0.6667, 0.3333, 0.2272], ["Ga", 0.8333, 0.6667, 0.2272], ["Ga", 0.8333, 0.1667, 0.2272], ["N", 0.1667, 0.6667, 0.2412], ["N", 0.3333, 1.0, 0.2412], ["N", 0.1667, 0.1667, 0.2412], ["N", 0.3333, 0.5, 0.2412], ["N", 0.5, 0.8333, 0.2412], ["N", 0.5, 0.3333, 0.2412], ["N", 0.6667, 0.6667, 0.2412], ["N", 0.8333, 1.0, 0.2412], ["N", 0.6667, 0.1667, 0.2412], ["N", 0.8333, 0.5, 0.2412], ["N", 0.0, 0.8333, 0.2412], ["N", 1.0, 0.3333, 0.2412], ["H", 0.3333, 1.0, 0.2636], ["H", 0.1667, 0.1667, 0.2636], ["H", 0.3333, 0.5, 0.2636], ["H", 0.5, 0.8333, 0.2636], ["H", 0.6667, 0.6667, 0.2636], ["H", 0.6667, 0.1667, 0.2636], ["H", 0.8333, 0.5, 0.2636], ["H", 0.0, 0.8333, 0.2636], ["H", 1.0, 0.3333, 0.2636], ["Si", 0.3547, 0.8323, 0.9494], ["Tb", 0.3509, 0.4465, 0.8047], ["O", 0.308, 0.6777, 0.9621], ["Tb", 0.1521, 0.5262, 0.6803], ["O", 0.1867, 0.8701, 0.6525], ["O", 0.9762, 0.8377, 0.9023], ["O", 0.3931, 0.2176, 0.7543], ["O", 0.3393, 0.5287, 0.915], ["Tb", 0.7111, 0.6569, 0.7512], ["Tb", 0.8176, 0.4376, 0.8679], ["O", 0.7533, 0.7671, 0.7923], ["O", 0.5555, 0.6904, 0.7199], ["O", 0.0517, 0.8039, 0.8519], ["O", 0.2762, 0.9938, 0.7018], ["O", 0.4834, 0.6951, 0.8077], ["O", 0.9261, 0.3378, 0.7035], ["Si", 0.8189, 0.4767, 0.948], ["O", 0.974, 0.0185, 0.6553], ["O", 0.0676, 0.5262, 0.7651], ["O", 0.5138, 0.9293, 0.8637], ["Si", 0.6198, 0.5763, 0.874], ["O", 0.8601, 0.2668, 0.7615], ["O", 0.9839, 0.0944, 0.8671], ["Tb", 0.5158, 0.2959, 0.9296], ["Tb", 0.6648, 0.0185, 0.9331], ["O", 0.2908, 0.2728, 0.9192], ["O", 0.0331, 0.3078, 0.9029], ["O", 0.2493, 0.7675, 0.8269], ["O", 0.7878, 0.178, 0.8791], ["O", 0.4857, 0.972, 0.9643], ["Tb", 0.8778, 0.8529, 0.8595], ["O", 0.1155, 0.6612, 0.7169], ["Tb", 0.9652, 0.3719, 0.8019], ["O", 0.4874, 0.493, 0.6547], ["Tb", 0.6956, 0.1801, 0.6847], ["Si", 0.8286, 0.0046, 0.6663], ["O", 0.4773, 0.5497, 0.8574], ["O", 0.8239, 0.627, 0.9573], ["O", 0.2845, 0.4835, 0.7123], ["O", 0.3237, 0.1524, 0.6543], ["O", 0.7431, 0.3022, 0.8249], ["Si", 0.2188, 0.1667, 0.7527], ["O", 0.9243, 0.1733, 0.8194], ["O", 0.0127, 0.9698, 0.9584], ["O", 0.2151, 0.8484, 0.957], ["O", 0.2161, 0.8673, 0.8977], ["Tb", 0.3523, 0.3103, 0.87], ["O", 0.3904, 0.1438, 0.8891], ["Si", 0.0597, 0.7653, 0.8863], ["O", 0.6426, 0.945, 0.7932], ["Tb", 0.5574, 0.2622, 0.7988], ["O", 0.9694, 0.4952, 0.9586], ["O", 0.311, 0.6691, 0.6542], ["O", 0.7114, 0.3481, 0.6527], ["O", 0.6783, 0.3576, 0.9653], ["Tb", 0.0491, 0.8322, 0.7938], ["O", 0.1663, 0.1849, 0.7202], ["O", 0.1848, 0.2606, 0.7748], ["Tb", 0.349, 0.9676, 0.8587], ["Tb", 0.1934, 0.0187, 0.9293], ["Tb", 0.4587, 0.723, 0.8816], ["O", 0.7997, 0.1708, 0.9607], ["O", 0.462, 0.4509, 0.9577], ["Tb", 0.6891, 0.0749, 0.8353], ["O", 0.8097, 0.519, 0.698], ["O", 0.4514, 0.5222, 0.7616], ["O", 0.7644, 0.4098, 0.9161], ["O", 0.6545, 0.4195, 0.7586], ["O", 0.8065, 0.6287, 0.65], ["O", 0.1254, 0.9971, 0.7595], ["O", 0.7951, 0.118, 0.6494], ["O", 0.9274, 0.6895, 0.7596], ["O", 0.8384, 0.7783, 0.7125], ["Si", 0.8308, 0.5064, 0.664], ["O", 0.3583, 0.1459, 0.9602], ["Si", 0.3192, 0.4102, 0.9384], ["O", 0.3389, 0.6832, 0.7495], ["O", 0.0011, 0.605, 0.8957], ["Si", 0.1713, 0.6062, 0.8394], ["Si", 0.3153, 0.0063, 0.668], ["O", 0.6069, 0.2305, 0.7212], ["Tb", 0.9652, 0.2023, 0.7308], ["O", 0.1643, 0.3527, 0.656], ["Si", 0.6497, 0.8121, 0.8075], ["Tb", 0.8186, 0.8154, 0.935], ["Tb", 0.4089, 0.8413, 0.7918], ["Si", 0.4059, 0.5872, 0.7349], ["O", 0.0214, 0.9913, 0.821], ["O", 0.4674, 0.0475, 0.8139], ["O", 0.7048, 0.8666, 0.8408], ["Tb", 0.3138, 0.3221, 0.6824], ["O", 0.5095, 0.4085, 0.71], ["O", 0.8428, 0.0146, 0.9116], ["O", 0.1863, 0.3783, 0.9591], ["O", 0.1957, 0.5076, 0.8165], ["O", 0.6693, 0.7164, 0.8943], ["Tb", 0.6581, 0.6557, 0.6818], ["Si", 0.1805, 0.6674, 0.7491], ["Tb", 0.0583, 0.8433, 0.7193], ["O", 0.6701, 0.8488, 0.9591], ["O", 0.5661, 0.4313, 0.8912], ["Tb", 0.8696, 0.4494, 0.7375], ["O", 0.8102, 0.0453, 0.6996], ["O", 0.4543, 0.3315, 0.825], ["Tb", 0.1282, 0.5131, 0.9196], ["O", 0.4746, 0.0308, 0.6575], ["O", 0.9801, 0.5271, 0.6522], ["O", 0.1933, 0.268, 0.8367], ["O", 0.0001, 0.5286, 0.8383], ["O", 0.2148, 0.8084, 0.7671], ["Si", 0.916, 0.1578, 0.8915], ["O", 0.759, 0.6054, 0.8561], ["Si", 0.0393, 0.1387, 0.8322], ["O", 0.701, 0.8483, 0.6551], ["O", 0.4286, 0.8398, 0.9185], ["O", 0.2323, 0.6113, 0.872], ["Si", 0.5355, 0.317, 0.7336]]}, "structure_after_r2scan": {"lattice_angstrom": [[9.567, 5.524, 0.0], [-9.567, 5.524, 0.0], [0.0, 0.0, 45.716]], "sites_fractional": [["Ga", 0.9995, 0.5049, 0.6112], ["Ga", 0.1675, 0.8351, 0.6136], ["Ga", 0.9999, 0.0036, 0.6151], ["Ga", 0.1667, 0.3381, 0.6159], ["Ga", 0.3328, 0.6685, 0.6155], ["Ga", 0.3326, 0.1669, 0.6131], ["Ga", 0.496, 0.5004, 0.6151], ["Ga", 0.6683, 0.8356, 0.6138], ["Ga", 0.4966, 0.0025, 0.6159], ["Ga", 0.6677, 0.3342, 0.6121], ["Ga", 0.8312, 0.6675, 0.6102], ["Ga", 0.8308, 0.1644, 0.6105], ["N", 0.1667, 0.6697, 0.5991], ["N", 0.3344, 0.0022, 0.599], ["N", 0.1661, 0.1699, 0.6008], ["N", 0.3319, 0.5017, 0.5998], ["N", 0.5019, 0.8384, 0.6016], ["N", 0.5004, 0.3346, 0.6003], ["N", 0.6627, 0.6675, 0.5996], ["N", 0.834, 0.9986, 0.5983], ["N", 0.6626, 0.1655, 0.5995], ["N", 0.8317, 0.5002, 0.5975], ["N", 0.0001, 0.8371, 0.6003], ["N", 0.9988, 0.3351, 0.6002], ["Ga", 0.1676, 0.6677, 0.5569], ["Ga", 0.3341, 0.0004, 0.5569], ["Ga", 0.1663, 0.1674, 0.5577], ["Ga", 0.333, 0.5003, 0.5576], ["Ga", 0.5, 0.8342, 0.558], ["Ga", 0.4999, 0.3339, 0.5573], ["Ga", 0.6649, 0.6665, 0.557], ["Ga", 0.8335, 0.9988, 0.5564], ["Ga", 0.6649, 0.1657, 0.5568], ["Ga", 0.8332, 0.4996, 0.5557], ["Ga", 0.001, 0.8349, 0.5572], ["Ga", 0.001, 0.3339, 0.5571], ["N", 0.0, 0.5, 0.5429], ["N", 0.1667, 0.8333, 0.5429], ["N", 0.0, 0.0, 0.5429], ["N", 0.1667, 0.3333, 0.5429], ["N", 0.3333, 0.6667, 0.5429], ["N", 0.3333, 0.1667, 0.5429], ["N", 0.5, 0.5, 0.5429], ["N", 0.6667, 0.8333, 0.5429], ["N", 0.5, 0.0, 0.5429], ["N", 0.6667, 0.3333, 0.5429], ["N", 0.8333, 0.6667, 0.5429], ["N", 0.8333, 0.1667, 0.5429], ["Ga", 0.0, 0.5, 0.5001], ["Ga", 0.1667, 0.8333, 0.5001], ["Ga", 0.0, 0.0, 0.5001], ["Ga", 0.1667, 0.3333, 0.5001], ["Ga", 0.3333, 0.6667, 0.5001], ["Ga", 0.3333, 0.1667, 0.5001], ["Ga", 0.5, 0.5, 0.5001], ["Ga", 0.6667, 0.8333, 0.5001], ["Ga", 0.5, 0.0, 0.5001], ["Ga", 0.6667, 0.3333, 0.5001], ["Ga", 0.8333, 0.6667, 0.5001], ["Ga", 0.8333, 0.1667, 0.5001], ["N", 0.1667, 0.6667, 0.4861], ["N", 0.3333, 1.0, 0.4861], ["N", 0.1667, 0.1667, 0.4861], ["N", 0.3333, 0.5, 0.4861], ["N", 0.5, 0.8333, 0.4861], ["N", 0.5, 0.3333, 0.4861], ["N", 0.6667, 0.6667, 0.4861], ["N", 0.8333, 1.0, 0.4861], ["N", 0.6667, 0.1667, 0.4861], ["N", 0.8333, 0.5, 0.4861], ["N", 0.0, 0.8333, 0.4861], ["N", 1.0, 0.3333, 0.4861], ["Ga", 0.1667, 0.6667, 0.4433], ["Ga", 0.3333, 1.0, 0.4433], ["Ga", 0.1667, 0.1667, 0.4433], ["Ga", 0.3333, 0.5, 0.4433], ["Ga", 0.5, 0.8333, 0.4433], ["Ga", 0.5, 0.3333, 0.4433], ["Ga", 0.6667, 0.6667, 0.4433], ["Ga", 0.8333, 1.0, 0.4433], ["Ga", 0.6667, 0.1667, 0.4433], ["Ga", 0.8333, 0.5, 0.4433], ["Ga", 0.0, 0.8333, 0.4433], ["Ga", 1.0, 0.3333, 0.4433], ["N", 0.0, 0.5, 0.4293], ["N", 0.1667, 0.8333, 0.4293], ["N", 0.0, 0.0, 0.4293], ["N", 0.1667, 0.3333, 0.4293], ["N", 0.3333, 0.6667, 0.4293], ["N", 0.3333, 0.1667, 0.4293], ["N", 0.5, 0.5, 0.4293], ["N", 0.6667, 0.8333, 0.4293], ["N", 0.5, 0.0, 0.4293], ["N", 0.6667, 0.3333, 0.4293], ["N", 0.8333, 0.6667, 0.4293], ["N", 0.8333, 0.1667, 0.4293], ["Ga", 0.0, 0.5, 0.3865], ["Ga", 0.1667, 0.8333, 0.3865], ["Ga", 0.0, 0.0, 0.3865], ["Ga", 0.1667, 0.3333, 0.3865], ["Ga", 0.3333, 0.6667, 0.3865], ["Ga", 0.3333, 0.1667, 0.3865], ["Ga", 0.5, 0.5, 0.3865], ["Ga", 0.6667, 0.8333, 0.3865], ["Ga", 0.5, 0.0, 0.3865], ["Ga", 0.6667, 0.3333, 0.3865], ["Ga", 0.8333, 0.6667, 0.3865], ["Ga", 0.8333, 0.1667, 0.3865], ["N", 0.1667, 0.6667, 0.3725], ["N", 0.3333, 1.0, 0.3725], ["N", 0.1667, 0.1667, 0.3725], ["N", 0.3333, 0.5, 0.3725], ["N", 0.5, 0.8333, 0.3725], ["N", 0.5, 0.3333, 0.3725], ["N", 0.6667, 0.6667, 0.3725], ["N", 0.8333, 1.0, 0.3725], ["N", 0.6667, 0.1667, 0.3725], ["N", 0.8333, 0.5, 0.3725], ["N", 0.0, 0.8333, 0.3725], ["N", 1.0, 0.3333, 0.3725], ["H", 0.3333, 1.0, 0.3502], ["H", 0.1667, 0.1667, 0.3502], ["H", 0.3333, 0.5, 0.3502], ["H", 0.5, 0.8333, 0.3502], ["H", 0.6667, 0.6667, 0.3502], ["H", 0.6667, 0.1667, 0.3502], ["H", 0.8333, 0.5, 0.3502], ["H", 0.0, 0.8333, 0.3502], ["H", 1.0, 0.3333, 0.3502], ["Ga", 0.0005, 0.4977, 0.0002], ["Ga", 0.1718, 0.8332, 0.9987], ["Ga", 0.0031, 0.9982, 0.9983], ["Ga", 0.1686, 0.3359, 0.9988], ["Ga", 0.3324, 0.6647, 0.0016], ["Ga", 0.3375, 0.1635, 0.9997], ["Ga", 0.4982, 0.4949, 0.9986], ["Ga", 0.6666, 0.8363, 0.9991], ["Ga", 0.5009, 0.9999, 0.0039], ["Ga", 0.6663, 0.3303, 0.005], ["Ga", 0.8349, 0.6602, 0.0002], ["Ga", 0.8324, 0.1665, 0.9988], ["N", 0.1644, 0.6648, 0.0142], ["N", 0.3316, 0.997, 0.0154], ["N", 0.1693, 0.1679, 0.0122], ["N", 0.3362, 0.5, 0.0139], ["N", 0.5005, 0.8302, 0.0152], ["N", 0.4986, 0.3327, 0.0149], ["N", 0.6672, 0.6644, 0.0117], ["N", 0.8374, 0.0003, 0.0133], ["N", 0.667, 0.1646, 0.0161], ["N", 0.8367, 0.4991, 0.0156], ["N", 0.0021, 0.829, 0.0128], ["N", 0.0021, 0.3328, 0.0133], ["Ga", 0.1659, 0.6669, 0.0567], ["Ga", 0.3324, 0.9995, 0.0574], ["Ga", 0.1668, 0.1669, 0.0557], ["Ga", 0.3338, 0.4998, 0.0566], ["Ga", 0.5005, 0.8325, 0.0573], ["Ga", 0.4987, 0.3333, 0.0572], ["Ga", 0.6664, 0.6663, 0.0558], ["Ga", 0.8342, 0.0004, 0.056], ["Ga", 0.6673, 0.166, 0.0579], ["Ga", 0.8349, 0.501, 0.0577], ["Ga", 0.0008, 0.833, 0.0561], ["Ga", 0.0002, 0.333, 0.0563], ["N", 0.0, 0.5, 0.0708], ["N", 0.1667, 0.8333, 0.0708], ["N", 0.0, 0.0, 0.0708], ["N", 0.1667, 0.3333, 0.0708], ["N", 0.3333, 0.6667, 0.0708], ["N", 0.3333, 0.1667, 0.0708], ["N", 0.5, 0.5, 0.0708], ["N", 0.6667, 0.8333, 0.0708], ["N", 0.5, 0.0, 0.0708], ["N", 0.6667, 0.3333, 0.0708], ["N", 0.8333, 0.6667, 0.0708], ["N", 0.8333, 0.1667, 0.0708], ["Ga", 0.0, 0.5, 0.1136], ["Ga", 0.1667, 0.8333, 0.1136], ["Ga", 0.0, 0.0, 0.1136], ["Ga", 0.1667, 0.3333, 0.1136], ["Ga", 0.3333, 0.6667, 0.1136], ["Ga", 0.3333, 0.1667, 0.1136], ["Ga", 0.5, 0.5, 0.1136], ["Ga", 0.6667, 0.8333, 0.1136], ["Ga", 0.5, 0.0, 0.1136], ["Ga", 0.6667, 0.3333, 0.1136], ["Ga", 0.8333, 0.6667, 0.1136], ["Ga", 0.8333, 0.1667, 0.1136], ["N", 0.1667, 0.6667, 0.1276], ["N", 0.3333, 1.0, 0.1276], ["N", 0.1667, 0.1667, 0.1276], ["N", 0.3333, 0.5, 0.1276], ["N", 0.5, 0.8333, 0.1276], ["N", 0.5, 0.3333, 0.1276], ["N", 0.6667, 0.6667, 0.1276], ["N", 0.8333, 1.0, 0.1276], ["N", 0.6667, 0.1667, 0.1276], ["N", 0.8333, 0.5, 0.1276], ["N", 0.0, 0.8333, 0.1276], ["N", 1.0, 0.3333, 0.1276], ["Ga", 0.1667, 0.6667, 0.1704], ["Ga", 0.3333, 1.0, 0.1704], ["Ga", 0.1667, 0.1667, 0.1704], ["Ga", 0.3333, 0.5, 0.1704], ["Ga", 0.5, 0.8333, 0.1704], ["Ga", 0.5, 0.3333, 0.1704], ["Ga", 0.6667, 0.6667, 0.1704], ["Ga", 0.8333, 1.0, 0.1704], ["Ga", 0.6667, 0.1667, 0.1704], ["Ga", 0.8333, 0.5, 0.1704], ["Ga", 0.0, 0.8333, 0.1704], ["Ga", 1.0, 0.3333, 0.1704], ["N", 0.0, 0.5, 0.1844], ["N", 0.1667, 0.8333, 0.1844], ["N", 0.0, 0.0, 0.1844], ["N", 0.1667, 0.3333, 0.1844], ["N", 0.3333, 0.6667, 0.1844], ["N", 0.3333, 0.1667, 0.1844], ["N", 0.5, 0.5, 0.1844], ["N", 0.6667, 0.8333, 0.1844], ["N", 0.5, 0.0, 0.1844], ["N", 0.6667, 0.3333, 0.1844], ["N", 0.8333, 0.6667, 0.1844], ["N", 0.8333, 0.1667, 0.1844], ["Ga", 0.0, 0.5, 0.2272], ["Ga", 0.1667, 0.8333, 0.2272], ["Ga", 0.0, 0.0, 0.2272], ["Ga", 0.1667, 0.3333, 0.2272], ["Ga", 0.3333, 0.6667, 0.2272], ["Ga", 0.3333, 0.1667, 0.2272], ["Ga", 0.5, 0.5, 0.2272], ["Ga", 0.6667, 0.8333, 0.2272], ["Ga", 0.5, 0.0, 0.2272], ["Ga", 0.6667, 0.3333, 0.2272], ["Ga", 0.8333, 0.6667, 0.2272], ["Ga", 0.8333, 0.1667, 0.2272], ["N", 0.1667, 0.6667, 0.2412], ["N", 0.3333, 1.0, 0.2412], ["N", 0.1667, 0.1667, 0.2412], ["N", 0.3333, 0.5, 0.2412], ["N", 0.5, 0.8333, 0.2412], ["N", 0.5, 0.3333, 0.2412], ["N", 0.6667, 0.6667, 0.2412], ["N", 0.8333, 1.0, 0.2412], ["N", 0.6667, 0.1667, 0.2412], ["N", 0.8333, 0.5, 0.2412], ["N", 0.0, 0.8333, 0.2412], ["N", 1.0, 0.3333, 0.2412], ["H", 0.3333, 1.0, 0.2636], ["H", 0.1667, 0.1667, 0.2636], ["H", 0.3333, 0.5, 0.2636], ["H", 0.5, 0.8333, 0.2636], ["H", 0.6667, 0.6667, 0.2636], ["H", 0.6667, 0.1667, 0.2636], ["H", 0.8333, 0.5, 0.2636], ["H", 0.0, 0.8333, 0.2636], ["H", 1.0, 0.3333, 0.2636], ["Si", 0.3596, 0.8356, 0.9491], ["Tb", 0.354, 0.4487, 0.8048], ["O", 0.3119, 0.6804, 0.9619], ["Tb", 0.1563, 0.5255, 0.6803], ["O", 0.1909, 0.8697, 0.6526], ["O", 0.9789, 0.8383, 0.9023], ["O", 0.3979, 0.2272, 0.7545], ["O", 0.3425, 0.532, 0.9144], ["Tb", 0.7189, 0.6626, 0.7532], ["Tb", 0.8168, 0.4429, 0.8679], ["O", 0.7465, 0.7594, 0.7959], ["O", 0.5637, 0.6947, 0.7205], ["O", 0.0665, 0.8107, 0.8531], ["O", 0.286, 0.9965, 0.7019], ["O", 0.4776, 0.6979, 0.8095], ["O", 0.9283, 0.3367, 0.7035], ["Si", 0.8226, 0.4761, 0.9485], ["O", 0.9758, 0.0186, 0.6552], ["O", 0.0755, 0.5299, 0.7658], ["O", 0.5071, 0.9305, 0.8632], ["Si", 0.624, 0.5757, 0.8736], ["O", 0.8627, 0.2686, 0.7616], ["O", 0.99, 0.0942, 0.8675], ["Tb", 0.5199, 0.2976, 0.9294], ["Tb", 0.6713, 0.0223, 0.932], ["O", 0.2985, 0.279, 0.9195], ["O", 0.0387, 0.3104, 0.9019], ["O", 0.2411, 0.7679, 0.8227], ["O", 0.7844, 0.1631, 0.8818], ["O", 0.4909, 0.9755, 0.964], ["Tb", 0.8815, 0.8519, 0.8589], ["O", 0.1151, 0.6565, 0.7168], ["Tb", 0.9672, 0.3701, 0.8025], ["O", 0.4918, 0.4928, 0.6547], ["Tb", 0.6969, 0.1795, 0.6852], ["Si", 0.8298, 0.0028, 0.6664], ["O", 0.4807, 0.5487, 0.8576], ["O", 0.8282, 0.6263, 0.9579], ["O", 0.2923, 0.4845, 0.7124], ["O", 0.3265, 0.1514, 0.6541], ["O", 0.7465, 0.3025, 0.8261], ["Si", 0.2229, 0.1709, 0.7533], ["O", 0.9247, 0.1703, 0.8204], ["O", 0.0163, 0.9686, 0.9591], ["O", 0.2203, 0.8518, 0.9575], ["O", 0.2206, 0.8669, 0.8997], ["Tb", 0.3531, 0.3108, 0.8698], ["O", 0.3854, 0.1416, 0.8891], ["Si", 0.0656, 0.7678, 0.8875], ["O", 0.649, 0.9451, 0.7949], ["Tb", 0.5641, 0.2665, 0.7988], ["O", 0.9737, 0.4957, 0.9588], ["O", 0.3158, 0.6696, 0.654], ["O", 0.714, 0.3476, 0.6527], ["O", 0.681, 0.3575, 0.9655], ["Tb", 0.0689, 0.8309, 0.7958], ["O", 0.1684, 0.181, 0.7204], ["O", 0.1851, 0.2663, 0.774], ["Tb", 0.3402, 0.9658, 0.858], ["Tb", 0.1964, 0.0224, 0.9294], ["Tb", 0.4659, 0.7283, 0.8806], ["O", 0.8047, 0.1734, 0.9607], ["O", 0.4685, 0.4574, 0.9574], ["Tb", 0.6881, 0.0755, 0.8366], ["O", 0.8119, 0.5188, 0.6977], ["O", 0.458, 0.5258, 0.7621], ["O", 0.7695, 0.4101, 0.9165], ["O", 0.662, 0.426, 0.7587], ["O", 0.8123, 0.6293, 0.6498], ["O", 0.1374, 0.0034, 0.7616], ["O", 0.7962, 0.1162, 0.6495], ["O", 0.9353, 0.6926, 0.7621], ["O", 0.849, 0.7813, 0.7143], ["Si", 0.8347, 0.506, 0.6639], ["O", 0.3617, 0.1495, 0.9606], ["Si", 0.325, 0.4162, 0.9383], ["O", 0.3449, 0.6842, 0.7491], ["O", 0.0028, 0.6062, 0.896], ["Si", 0.1717, 0.6116, 0.8383], ["Si", 0.3199, 0.0062, 0.6679], ["O", 0.6088, 0.233, 0.722], ["Tb", 0.9681, 0.2012, 0.7309], ["O", 0.1681, 0.3519, 0.656], ["Si", 0.6455, 0.8088, 0.8101], ["Tb", 0.8203, 0.8129, 0.9356], ["Tb", 0.416, 0.8489, 0.7903], ["Si", 0.4136, 0.5892, 0.7349], ["O", 0.0239, 0.9891, 0.8213], ["O", 0.4692, 0.0503, 0.8137], ["O", 0.6952, 0.8602, 0.844], ["Tb", 0.3189, 0.321, 0.6824], ["O", 0.5177, 0.4159, 0.7102], ["O", 0.8569, 0.0165, 0.9133], ["O", 0.1918, 0.3822, 0.959], ["O", 0.1951, 0.5051, 0.8178], ["O", 0.6718, 0.7103, 0.8953], ["Tb", 0.666, 0.6521, 0.6831], ["Si", 0.1866, 0.6669, 0.7485], ["Tb", 0.0713, 0.8498, 0.7218], ["O", 0.6721, 0.8512, 0.9591], ["O", 0.5768, 0.4264, 0.8886], ["Tb", 0.877, 0.4541, 0.7377], ["O", 0.8115, 0.0434, 0.6998], ["O", 0.4591, 0.334, 0.825], ["Tb", 0.1318, 0.5174, 0.9192], ["O", 0.4787, 0.0314, 0.6573], ["O", 0.983, 0.5245, 0.6521], ["O", 0.1957, 0.2653, 0.8357], ["O", 0.0008, 0.5351, 0.8377], ["O", 0.2229, 0.8145, 0.7638], ["Si", 0.9224, 0.1558, 0.8923], ["O", 0.7639, 0.6101, 0.8551], ["Si", 0.0414, 0.1364, 0.8323], ["O", 0.7041, 0.8456, 0.6554], ["O", 0.4343, 0.8421, 0.9184], ["O", 0.2383, 0.6287, 0.8707], ["Si", 0.5417, 0.3239, 0.7339]]}, "definitions": "The barrier for holes is the channel's valence edge less the insulator's, and that for electrons is the insulator's conduction edge less the channel's. By our own rule, the glass's valence edge passes over one filled level for every 20 anions, which in oxides usually puts it 0.2 to 0.7 eV under the highest, and with nitrogen can put it further. Its conduction edge passes over up to as many empty levels that are spread over fewer than ten atoms.", "run_times": ["r²SCAN and HSE06 on the channel's crystal in our DFT code (4 atoms): 11 s on 16 vCPUs (Intel Xeon).", "melt, quench and vibrations of the glass with PET-MAD, 6 runs (108 atoms): 1,714 to 2,424 s each on 4 vCPUs (AMD EPYC).", "r²SCAN relaxation of the glass in our DFT code, 6 runs (108 atoms): 284 to 584 s each on 16 vCPUs (Intel Xeon).", "levels of the glass in our DFT code, once with HSE06 and twice with dielectric-dependent PBE0, 6 runs (108 atoms): 328 to 396 s each on 16 vCPUs (Intel Xeon).", "melt and quench of the insulator on the channel with PET-MAD, 10 runs (285 atoms): 568 to 1,985 s each on 16 vCPUs (AMD EPYC, Intel Xeon).", "r²SCAN relaxation of the stack in our DFT code, 10 runs (375 atoms): 320 to 768 s each on 16 vCPUs (AMD EPYC, Intel Xeon)."]}